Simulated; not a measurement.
{"formula": "La2Au3Ga", "space_group": "Imm2", "property": "electric field gradients and quadrupole couplings", "method": {"name": "r²SCAN", "program": "dft", "known_error": "These runs use's own PAW data, which differ from the ground state's."}, "notes": ["The gradients are for atoms at rest. Vzz is the tensor's principal value of largest size. A coupling is the size of eQVzz/h, for the isotope's tabulated quadrupole moment Q (Stone, IAEA, INDC(NDS)-0833, 2021). A site's number counts its element's sites in the structure's order.", "Spin–orbit coupling is left out, which can move the gradients at and beside Au. In our tests it moved some heavy elements' by next to nothing, and Bi's in Bi₂Se₃ by over half."], "caution": "Some of these results are doubtful; see the notes after them.", "values": {"sites": {"La1": {"Vzz_1e21_V_per_m2": 3.26, "asymmetry": 0.0, "isotope": "139La", "quadrupole_coupling_size_MHz": 16.2, "highest_NQR_line_MHz": 3.48}, "La2": {"Vzz_1e21_V_per_m2": -3.93, "asymmetry": 0.01, "isotope": "139La", "quadrupole_coupling_size_MHz": 19.6, "highest_NQR_line_MHz": 4.19}, "Au1": {"Vzz_1e21_V_per_m2": -34.6, "asymmetry": 0.9, "Vzz_axis": "along c (towards a neighbouring Au)", "isotope": "197Au", "quadrupole_coupling_size_MHz": 458, "highest_NQR_line_MHz": 258}, "Au2": {"Vzz_1e21_V_per_m2": 44.4, "asymmetry": 0.07, "Vzz_axis": "along a", "isotope": "197Au", "quadrupole_coupling_size_MHz": 587, "highest_NQR_line_MHz": 294}, "Au3": {"Vzz_1e21_V_per_m2": -33.1, "asymmetry": 0.96, "Vzz_axis": "along c (towards a neighbouring Ga)", "isotope": "197Au", "quadrupole_coupling_size_MHz": 438, "highest_NQR_line_MHz": 251}, "Ga": {"Vzz_1e21_V_per_m2": 9.43, "asymmetry": 0.37, "isotope": "69Ga", "quadrupole_coupling_size_MHz": 39.0, "highest_NQR_line_MHz": 19.9}}}, "structure": {"cell": {"a": 4.073, "b": 4.347, "c": 16.851}, "sites": [["La", "2a", 0, 0, 0], ["La", "2b", 0, 0.5, 0.2479], ["Au", "2a", 0, 0, 0.4234], ["Au", "2a", 0, 0, 0.5871], ["Au", "2b", 0, 0.5, 0.8148], ["Ga", "2b", 0, 0.5, 0.6606]], "relaxed_in": "r²SCAN", "starting_structure": "a calculated one from the Alexandria database"}, "ground_state": {"method": "r²SCAN", "program": "dft", "energy_above_hull_meV_per_atom": 66, "magnetic_order": "none"}, "notes_on_the_results": {"notes": ["By Löwdin's projections in the DFT code, Au1's d orbitals hold 9.65 electrons, and dxy + dx²−y² − (dxz + dyz)/2 − dz² is 0.00, with z along the axis of Vzz; Au2's d orbitals hold 9.58 electrons, and dxy + dx²−y² − (dxz + dyz)/2 − dz² is −0.05, with z along the axis of Vzz; Au3's d orbitals hold 9.61 electrons, and dxy + dx²−y² − (dxz + dyz)/2 − dz² is +0.02, with z along the axis of Vzz. These counts move charge from anions to cations, so they compare only between sites with like neighbours, and to about 0.03 electron. A positive imbalance makes Vzz more positive, but uneven p orbitals, which aren't counted, often outweigh it.", "The gradient at Au1, Au2 and Au3 is less sure than the known error says. Those of linear gold(I) were 11 to 38% too small, and those of square-planar gold(III) up to 1.9 mm/s off, most of all where the measured one is near zero.", "At La1, La2 and Ga, a coarser mesh of k-points may change the gradient by up to a quarter, or by 0.04 × 10²¹ V/m² where it is small.", "Where the asymmetry is near 1, Vzz's sign and axis say little.", "The remaining notes are on the crystal's structure and ground state.", "Another structure of this formula, one from Alexandria in space group Pmm2, lies 66 meV per atom below the crystal."]}, "run_times": {"this_property": ["r²SCAN single point with electric field gradients (6 atoms, 3,087 k-points): 2.8 min on 4 vCPUs (Intel Xeon).", "r²SCAN single point with electric field gradients on a coarser k-mesh as a check (6 atoms, 1,296 k-points): 46 s on 4 vCPUs (Intel Xeon).", "r²SCAN single point (6 atoms, 576 k-points): 62 s on 4 vCPUs (Intel Xeon).", "Together these used 18 vCPU-minutes."]}}